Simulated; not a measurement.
{"formula": "BiI", "space_group": "C2/m", "property": "band gap", "method": {"name": "HSE06, without phonons or spin–orbit coupling, but for the values that name the coupling", "program": "dft", "known_error": "In our tests on 56 compounds of Tl, Pb or Bi, HSE06 without spin–orbit coupling missed the measured gap by 0.5 eV on average, and was usually too wide."}, "notes": ["The change that spin–orbit coupling makes to the gap is from HSE06 made self-consistent with it.", "In our tests on 16 gaps under 4 eV, HSE06 with the coupling was 0.2 eV narrower than measured on average, and it can be 1 eV narrower in an ionic crystal.", "Coordinates of k are in the reciprocal axes of the conventional cell."], "caution": "Some of these results are doubtful; see the notes after them.", "values": {"band_gap_eV": 1.17, "gap_type": "direct", "valence_top_at": "zone-boundary point k = (1, 0, −0.5)", "conduction_bottom_at": "zone-boundary point k = (1, 0, −0.5)", "least_direct_gap_eV": 1.17, "band_gap_with_spin_orbit_eV": 0.0}, "structure": {"cell": {"a": 14.649, "b": 4.369, "c": 20.163, "beta": 93.28}, "sites": [["Bi", "4i", -0.0003, 0, 0.1047], ["Bi", "4i", 0.0516, 0, 0.2538], ["Bi", "4i", 0.2595, 0, 0.6054], ["Bi", "4i", 0.3067, 0, 0.7551], ["I", "4i", 0.1047, 0, 0.4392], ["I", "4i", 0.3627, 0, 0.147], ["I", "4i", 0.3645, 0, 0.9405], ["I", "4i", 0.3835, 0, 0.3663]], "relaxed_in": "r²SCAN+rVV10", "starting_structure": "a measured one from the Crystallography Open Database"}, "measured": ["The measured band gap is about 0.17 eV, a direct gap, at 80 K, by angle-resolved photoemission, on a single crystal, taken here to be of the form with space group C2/m (Zhao et al., arXiv:2407.19375, 2024).", "A measured gap includes the effects of vibrations and of spin–orbit coupling, which usually narrow it, and an optical one is lower again by the exciton's binding. Where the gap is indirect, a value that isn't said to be direct or indirect may be the lowest direct gap."], "ground_state": {"method": "r²SCAN+rVV10", "program": "dft", "energy_above_hull_meV_per_atom": 13, "band_gap_eV": 0.91, "band_gap_with_spin_orbit_eV": 0.0, "magnetic_order": "none"}, "notes_on_the_results": {"notes": ["The valence bands are as high at the zone-boundary point k = (1, 0, 0), to within 0.01 eV.", "With the coupling, any gap is under 0.05 eV."]}, "run_times": {"this_property": ["HSE06 single point with band energies (16 atoms, 24 k-points, bands at 3 k-points): 36 s on 32 vCPUs (AMD EPYC).", "HSE06 single point with band energies (16 atoms, 15 k-points, bands at 4 k-points): 37 s on 16 vCPUs (AMD EPYC).", "HSE06+SOC single point with band energies (16 atoms, 15 k-points, bands at 2 k-points): 10 min on 8 vCPUs (Intel Xeon).", "Together these used 1.8 vCPU-hours."]}}